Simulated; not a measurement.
{"film": "amorphous Si₂N₂O", "guest": "Cd", "charge": "0", "method": "Plane-wave PAW DFT in our DFT code, at Γ, in fixed periodic cells with one added atom of the guest. Many starts were proposed by a learned potential, and r²SCAN found every structure here, with a cutoff of 330 eV, coarse grids and a held total spin. Energies are single points at those structures, with a free spin and the program's search for lower electronic states, in r²SCAN, r²SCAN+rVV10 and PBEsol at 570 eV, and in HSE06 and DD-PBE0 at 510 eV. (The cutoffs are smooth, and the program's warnings quote their upper ends, 10% higher.) Another method may prefer another site, spin or path than r²SCAN's. DD-PBE0 is PBE0 with 1/ε∞ of exact exchange, here 0.3. A full shell with a wide gap was tested for a magnetic state only in r²SCAN. There is no spin–orbit coupling, and no thermal or zero-point term. A cell's highest filled and lowest empty Kohn–Sham levels are given where they lie at the guest, shifted for its images, which can put them outside the gap.", "cells": "The film is modelled by 6 periodic cells, with no surface, which were chosen from 32 for a low energy, a wide gap and few dangling bonds. First the learned potential PET-MAD-S 1.6 quenched 1 from the melt at a median rate of about 60 K/ps, with springs to keep hot anions from pairing; learned NEP potentials quenched 5 from the melt at a median rate of about 4 K/ps and a chosen density, with springs against gas molecules, and the learned PET-MAD-S 1.6 annealed those. r²SCAN, in an earlier build of our DFT code, then aged each by keeping whichever of over 100 local disturbances lowered it, and r²SCAN+rVV10 relaxed it to zero stress. This record uses 3 of them.", "check_against_measurements": "This film and charge haven't been checked. In the method's main check, which it missed, singly charged ions' barriers in SiO₂ and As₂Se₃ were about a quarter too low. Six looser comparisons were from 56% too low to 31% too high, and four disputed or doubtful measurements were missed by factors of 2 to 9.", "known_errors": "Cells' barriers scatter by a median 21% of their mean. A missed chain leaves a barrier too high, and a missed site too low. Searched twice as hard from another seed, 11 barriers under 2.8 eV moved by a mean of 7% (37% at worst). Higher ones are usually too high: 11 moved by a mean of 12% (39% at worst), mostly downwards. The RPA, at r²SCAN's structures, differed from 113 full shells' barriers by a mean of 4%, and VASP's r²SCAN from 14 barriers by 1%. In cells four times as large, 9 barriers at charge +1 moved by a mean of 1.4%, and 3 other saddles weren't found again. Real films have rarer and deeper traps, and other defects, than a few small cells do.", "film_alone": {"atoms_in_a_cell": {"N": 44, "O": 22, "Si": 44}, "density_g_per_cm3": 2.84, "r²SCAN_permittivity_at_Γ_as_a_median_of_three_cells": {"static": 6.3, "optical": 3.3}, "gap_at_Γ_eV": {"r²SCAN": 3.74, "r²SCAN+rVV10": 3.68, "PBEsol": 3.19, "HSE06": 4.68, "DD-PBE0": 5.89}, "flaws_summed_over_these_cells": {"O with 3 bonds": 1, "Si with 5 bonds": 1, "N with 4 bonds": 1, "N with 2 bonds": 1}}, "definitions": "A cell's barrier is the highest top on the lowest chain of hops found that takes the guest from its lowest site to a site at least 10 Å away, and counts from the lowest site. The search, in r²SCAN, pulled the guest from the low sites in many directions, ran elastic bands between some of them, converged the saddles that mattered, and relaxed to both sides of each. The other methods were run only at the first site and r²SCAN's one or two highest tops, so they can miss their own highest. It's that atom's own barrier, with no field and no other defect. The charge is the whole cell's, and the barrier has no correction for its images. The film's strain energy is that of its atoms as they stand, with the guest taken away, over the untouched film. Its lasting change compares the last site with the first, each emptied and relaxed. Two of the film's atoms count as bonded up to 0.33 Å over their covalent radii's sum, unless both are Si, Ge, B or P and they share two or more N, O or C neighbours. A bond is listed as broken or made only if their distance also changes by over 0.5 Å, and a metal's contacts with metals, Si or Ge aren't listed.", "this_charge's_mean_energy_over_the_stablest_at_mid-gap_eV": {"r²SCAN": 0.0, "HSE06": 0.0}, "methods_spread_percent_of_r²SCAN's": 7, "methods_agree_on_the_cells'_order": true, "by_cell": {"cell 1": {"search": "18 paths that a learned potential proposed, 274 pulls and 18 bands met 71 sites and 38 converged saddles, in 10,690 force calls, of which the last 4,618 gained little or nothing.", "r²SCAN": {"lowest_site": {"film's_bonds_changed": "none", "neighbours_Å": "none (the nearest is O at 2.72)", "guest's_Bader_charge_e": 0.22, "cell's_moment_μB": 0, "highest_filled_level": {"over_the_film's_valence_edge_eV": 1.78, "share_on_the_guest": 0.58}, "film's_strain_energy_eV": 0.18, "atoms_within_3.6_Å_of_the_guest_xyz": "O -1.93 1.88 0.35; O 0.01 -1.66 -2.20; O -1.47 -2.01 1.30; Si 2.71 1.69 0.26; Si -1.13 2.52 1.64; O 2.64 0.92 1.67; O 0.17 2.09 2.53; N 3.06 0.61 -1.04; N 1.62 2.93 -0.27; O -0.64 2.84 -1.72; Si 1.31 -2.60 -1.86; N 1.24 -3.27 -0.31; N 3.07 -1.60 0.68; N 0.99 -2.22 2.57"}, "highest_top": {"distance_from_the_lowest_site_Å": 7.0, "film's_bonds_changed_since_then": {"made": {"Si–O": 1}}, "neighbours_Å": "N 2.47, O 2.51, O 2.54, Si 2.59, O 2.62, Si 2.67", "guest's_Bader_charge_e": 0.41, "cell's_moment_μB": 0, "highest_filled_level": {"over_the_film's_valence_edge_eV": 1.22, "share_on_the_guest": 0.33}, "lowest_empty_level": {"over_the_film's_valence_edge_eV": 3.66, "share_on_the_guest": 0.2}, "film's_strain_energy_eV": 2.56, "atoms_within_3.6_Å_of_the_guest_xyz": "N 0.97 1.37 1.82; O -1.99 -1.03 1.13; O -1.38 -1.45 -1.57; Si 1.44 2.14 0.15; O 0.49 -2.57 -0.03; Si 0.09 -2.16 -1.56; O 2.44 0.95 -0.85; Si -0.48 2.28 1.70; Si -2.85 0.32 0.74; N -2.70 0.77 -0.93; N -2.10 1.66 1.55; N 1.42 -1.48 -2.44; Si 2.09 0.14 -2.43; Si -2.36 -0.33 -2.23; N 0.05 3.29 0.40"}, "hops": [{"top_eV": 2.8, "neighbours_at_the_top_Å": "O 2.11, Si 2.35, N 2.42, N 2.49", "next_site_eV": 1.02, "neighbours_there_Å": "N 2.50, Si 2.78, Si 3.06", "guest_moves_Å": 6.1, "film's_largest_move_Å": 0.4, "lesser_sites_passed": 1}, {"top_eV": 2.86, "neighbours_at_the_top_Å": "N 2.47, O 2.51, O 2.54, Si 2.59, O 2.62, Si 2.67", "next_site_eV": 1.14, "neighbours_there_Å": "O 2.54, O 2.58, N 2.62, Si 2.65", "guest_moves_Å": 4.8, "film's_largest_move_Å": 0.9, "lesser_sites_passed": 1}, {"top_eV": 1.84, "neighbours_at_the_top_Å": "O 2.32, O 2.62, O 2.65, Si 2.73", "next_site_eV": 0.0, "neighbours_there_Å": "none (the nearest is O at 2.72)", "guest_moves_Å": 3.8, "film's_largest_move_Å": 0.5}], "film's_bonds_changed_at_the_end": "none", "lasting_change_in_the_film_eV": 0.0}}, "cell 2": {"search": "5 paths that a learned potential proposed, 539 pulls (85 of them drawing together atoms of the film that had lost a bond) and 19 bands met 90 sites and 28 converged saddles, in 17,920 force calls, of which the last 7,461 gained little or nothing.", "r²SCAN": {"lowest_site": {"film's_bonds_changed": {"broken": {"Si–O": 2}, "made": {"Si–O": 1}}, "neighbours_Å": "Si 2.62, O 2.66, N 2.71", "guest's_Bader_charge_e": 0.48, "cell's_moment_μB": 0, "highest_filled_level": {"over_the_film's_valence_edge_eV": 0.36, "share_on_the_guest": 0.37}, "lowest_empty_level": {"over_the_film's_valence_edge_eV": 3.26, "share_on_the_guest": 0.34}, "film's_strain_energy_eV": 1.2, "atoms_within_3.6_Å_of_the_guest_xyz": "Si 0.98 -0.90 -2.25; O 0.88 -1.48 2.03; N -2.65 0.49 -0.22; O 0.90 -2.43 -1.43; N -0.93 2.83 0.64; O 1.14 0.79 -2.74; N 2.71 1.58 -0.82; Si -2.47 2.14 0.18; Si 3.30 -0.06 -0.84; O -1.88 0.58 -2.87; Si -3.31 -0.42 1.18; Si 2.58 -1.48 1.96; N 3.44 -0.71 0.70"}, "highest_top": {"distance_from_the_lowest_site_Å": 3.0, "film's_bonds_changed_since_then": {"broken": {"Si–N": 1, "Si–O": 1}, "made": {"Si–O": 2}}, "neighbours_Å": "N 2.34, O 2.42, Si 2.79, Si 3.02", "guest's_Bader_charge_e": 0.63, "cell's_moment_μB": 0.0, "guest's_Hirshfeld_moment_μB": 0.34, "highest_filled_level": {"over_the_film's_valence_edge_eV": 1.64, "share_on_the_guest": 0.09}, "lowest_empty_level": {"over_the_film's_valence_edge_eV": 2.48, "share_on_the_guest": 0.38}, "film's_strain_energy_eV": 1.73, "atoms_within_3.6_Å_of_the_guest_xyz": "N 0.36 -2.04 -1.09; O 2.38 -0.38 0.20; O -2.62 0.66 -0.13; Si -1.81 2.11 -0.17; Si 2.50 1.09 -0.63; O -2.14 -1.82 0.36; Si -0.84 -2.72 -0.16; O -0.60 2.54 -1.18; N 1.55 1.35 -2.11; N -1.94 -0.07 2.31; Si 1.03 -0.19 -2.83; Si -2.86 -0.51 0.99; N -1.42 2.43 1.49; O 2.48 2.17 0.58"}, "hops": [{"top_eV": 1.76, "neighbours_at_the_top_Å": "O 2.46, O 2.47", "next_site_eV": 1.18, "neighbours_there_Å": "O 2.42", "guest_moves_Å": 1.5, "film's_largest_move_Å": 1.8, "lesser_sites_passed": 1}, {"top_eV": 3.12, "neighbours_at_the_top_Å": "N 2.34, O 2.42, Si 2.79, Si 3.02", "next_site_eV": 1.31, "neighbours_there_Å": "N 2.28, O 2.28, Si 2.41, O 2.60, N 2.71", "guest_moves_Å": 6.1, "film's_largest_move_Å": 0.6, "lesser_sites_passed": 2}, {"top_eV": 2.68, "neighbours_at_the_top_Å": "O 2.22, N 2.27, Si 2.42, O 2.56", "next_site_eV": 1.41, "neighbours_there_Å": "N 2.27, O 2.30, Si 2.44, O 2.54", "guest_moves_Å": 0.8, "film's_largest_move_Å": 1.3}, {"top_eV": 2.3, "neighbours_at_the_top_Å": "O 2.22, Si 2.25, N 2.30, N 2.31", "next_site_eV": 1.87, "neighbours_there_Å": "O 2.35, N 2.42, Si 2.50, N 2.59", "guest_moves_Å": 3.4, "film's_largest_move_Å": 0.3}, {"top_eV": 3.07, "neighbours_at_the_top_Å": "N 2.37, O 2.43, N 2.64, Si 2.68", "next_site_eV": 1.38, "neighbours_there_Å": "O 2.67", "guest_moves_Å": 1.5, "film's_largest_move_Å": 1.4}, {"top_eV": 2.75, "neighbours_at_the_top_Å": "O 2.40, N 2.43, Si 2.44, O 2.47, Si 2.68, N 2.72", "next_site_eV": 1.32, "neighbours_there_Å": "N 2.73, Si 2.73, Si 2.95", "guest_moves_Å": 5.2, "film's_largest_move_Å": 0.3}], "film's_bonds_changed_at_the_end": {"broken": {"Si–O": 1}, "made": {"Si–O": 2}}, "lasting_change_in_the_film_eV": 0.26}}, "cell 3": {"search": "16 paths that a learned potential proposed, 547 pulls (130 of them drawing together atoms of the film that had lost a bond) and 8 bands met 115 sites and 65 converged saddles, in 14,998 force calls, of which the last 7,213 gained little or nothing.", "r²SCAN": {"lowest_site": {"film's_bonds_changed": {"broken": {"Si–N": 3}, "made": {"Si–N": 2}}, "neighbours_Å": "N 2.26, N 2.44, Si 2.45, N 2.49, N 2.60", "guest's_Bader_charge_e": 0.71, "cell's_moment_μB": 0, "highest_filled_level": {"over_the_film's_valence_edge_eV": 0.28, "share_on_the_guest": 0.23}, "film's_strain_energy_eV": 3.0, "atoms_within_3.6_Å_of_the_guest_xyz": "N 0.98 1.98 -0.48; N -0.83 0.78 2.17; Si 1.36 -1.80 0.95; N 1.33 -0.81 -1.93; N -2.56 0.44 -0.17; Si -2.42 0.80 1.57; N -0.89 1.24 -2.62; Si -2.16 1.67 -1.37; Si 0.51 0.21 -3.10; N 2.96 -1.14 0.53; N 0.78 -1.70 2.62; Si 2.92 -0.73 -1.16; Si 2.60 1.94 -0.11; Si 0.12 3.29 0.11; Si -0.02 -0.31 3.29; O 2.76 1.43 1.49; N -1.57 3.06 -0.40"}, "highest_top": {"distance_from_the_lowest_site_Å": 9.6, "film's_bonds_changed_since_then": {"broken": {"Si–N": 2}, "made": {"Si–N": 2}}, "neighbours_Å": "O 2.29, O 2.38, N 2.55, O 2.61, Si 2.64, Si 2.67", "guest's_Bader_charge_e": 0.61, "cell's_moment_μB": 0.0, "guest's_Hirshfeld_moment_μB": 0.04, "highest_filled_level": {"over_the_film's_valence_edge_eV": 0.13, "share_on_the_guest": 0.17}, "lowest_empty_level": {"over_the_film's_valence_edge_eV": 1.53, "share_on_the_guest": 0.23}, "film's_strain_energy_eV": 3.56, "atoms_within_3.6_Å_of_the_guest_xyz": "O 1.82 1.14 -0.80; O -0.11 -2.28 -0.67; N -2.29 -0.60 -0.95; O 0.98 1.45 1.94; Si -0.66 1.37 2.15; Si -0.91 1.65 -1.89; Si 2.64 -0.24 -0.59; Si -1.75 -2.05 -0.47; N 2.51 -0.68 1.12; O 1.98 -1.34 -1.63; Si -2.90 0.69 -0.18; N -2.49 0.58 1.71; O -1.93 -2.16 1.13; N -2.17 2.16 -0.87; Si 2.10 0.41 2.45; O -1.21 0.59 -3.06; Si 1.09 -2.71 -1.70; O -1.03 2.84 1.63; Si -2.47 -1.15 2.27"}, "hops": [{"top_eV": 1.51, "neighbours_at_the_top_Å": "N 2.69", "next_site_eV": 0.3, "neighbours_there_Å": "N 2.65, Si 3.08", "guest_moves_Å": 2.5, "film's_largest_move_Å": 1.3, "lesser_sites_passed": 3}, {"top_eV": 2.89, "neighbours_at_the_top_Å": "N 2.11, N 2.23, O 2.66, N 2.70, Si 2.83, Si 3.02", "next_site_eV": 2.19, "neighbours_there_Å": "N 2.09, N 2.18, O 2.51, N 2.66, Si 3.12", "guest_moves_Å": 2.3, "film's_largest_move_Å": 1.3}, {"top_eV": 3.29, "neighbours_at_the_top_Å": "N 2.00, O 2.19, N 2.24, N 2.50", "next_site_eV": 1.36, "neighbours_there_Å": "N 2.21, O 2.21, N 2.41, N 2.55, O 2.58, N 2.72", "guest_moves_Å": 3.8, "film's_largest_move_Å": 0.5}, {"top_eV": 2.55, "neighbours_at_the_top_Å": "O 2.20, O 2.23, N 2.37, O 2.46, Si 2.66, N 2.68", "next_site_eV": 2.37, "neighbours_there_Å": "N 2.12, O 2.17, O 2.40, O 2.40, O 2.52, Si 2.60, O 2.62", "guest_moves_Å": 3.0, "film's_largest_move_Å": 0.5}, {"top_eV": 2.83, "neighbours_at_the_top_Å": "N 2.18, O 2.21, O 2.34, O 2.42, Si 2.47, O 2.57", "next_site_eV": 2.38, "neighbours_there_Å": "O 2.25, O 2.30, O 2.31, Si 2.36, N 2.43, O 2.62", "guest_moves_Å": 0.3, "film's_largest_move_Å": 1.1}, {"top_eV": 3.37, "neighbours_at_the_top_Å": "O 2.29, O 2.38, N 2.55, O 2.61, Si 2.64, Si 2.67", "next_site_eV": 2.05, "neighbours_there_Å": "O 2.29, N 2.39, Si 2.47, O 2.58, N 2.73", "guest_moves_Å": 1.6, "film's_largest_move_Å": 1.6}], "film's_bonds_changed_at_the_end": {"broken": {"Si–N": 3}, "made": {"Si–N": 3}}, "lasting_change_in_the_film_eV": -0.06}}}, "doubts": ["Some of these results are doubtful; see the notes after them."], "notes_on_the_results": {"doubts": ["At the highest top in cell 2, the state in r²SCAN, r²SCAN+rVV10, HSE06 and DD-PBE0 has opposite spins on different atoms, but the structure was found without spin.", "At the lowest site in cell 2, the guest binds to or undoes a flaw of the cell's own (O with 3 bonds), which may hold some of the charge, and may be rarer in a real film.", "At the highest top in cell 3, the state in r²SCAN, r²SCAN+rVV10, HSE06 and DD-PBE0 has opposite spins on different atoms, but the structure was found without spin.", "At the highest top in cell 3, the program questions the state or energy in r²SCAN+rVV10, PBEsol, HSE06 and DD-PBE0 (unconfirmed_state).", "At the lowest site in cell 3, the guest binds to or undoes a flaw of the cell's own (N with 2 bonds), which may hold some of the charge, and may be rarer in a real film."]}, "run_times": ["further relaxations at one charge, in r²SCAN at the searches' cutoff, in our DFT code, 3 runs (111 atoms): 49 to 58 s each on one H100.", "a stretch of the search for hops, in r²SCAN at the searches' cutoff, in our DFT code, 6 runs (111 atoms): 351 to 1,414 s each on one H100.", "searches for saddles and their ends with a learned potential, and not DFT, 6 runs (111 atoms): 227 to 443 s each on one shared H100.", "saddles from proposed paths, in r²SCAN at the searches' cutoff, in our DFT code, 3 runs (111 atoms): 94 to 296 s each on one H100.", "single points in r²SCAN, with the search for lower states, in our DFT code, 10 runs (110 to 111 atoms): 46 to 991 s each on 8 vCPUs (AMD EPYC 9755).", "single points in r²SCAN, then r²SCAN+rVV10, then PBEsol, with the search for lower states, in our DFT code, 9 runs (111 atoms): 72 to 513 s each on 8 vCPUs (AMD EPYC 9755).", "single points in HSE06, then DD-PBE0, with the search for lower states, in our DFT code, 9 runs (111 atoms): 14 to 52 s each on one H100.", "relaxations of the film with the guest taken out, in r²SCAN at the searches' cutoff, in our DFT code, 3 runs (110 atoms): 147 to 261 s each on 4 vCPUs (AMD EPYC 9755).", "bands that could complete a lower chain, in r²SCAN at the searches' cutoff, in our DFT code (111 atoms): 39 s on one H100."]}